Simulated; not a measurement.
{"formula": "CaIn2SnO6", "space_group": "R3", "property": "Bader charges", "method": {"name": "r²SCAN, with Bader's analysis of the density", "program": "our DFT code", "known_error": "In our tests on over 100 crystals, our DFT code's and VASP's mean charges of an element differed by 0.01 e in the median, and by about 0.3 e at most, in perchlorates, where our DFT code's match a calculation with all the electrons."}, "notes": ["A Bader charge is not an oxidation state: in a salt it's usually smaller, and in an alloy it also counts how the atoms share the space.", "Our own script averages the atoms' charges, and gives any maximum of the density on a bond between two like atoms of a non-metal or metalloid to those atoms.", "The values leave out spin–orbit coupling.", "The remaining notes are on the crystal's structure and ground state.", "The gap of an oxide of Zn, Cd, In or tetravalent Sn in r²SCAN is often half the real one."], "structure": {"cell": {"a": 5.53, "c": 14.744}, "sites": [["Ca", "3a", 0, 0, 0], ["In", "3a", 0, 0, 0.2156], ["In", "3a", 0, 0, 0.7206], ["Sn", "3a", 0, 0, 0.5128], ["O", "9b", 0.0118, 0.3579, 0.7827], ["O", "9b", 0.0635, 0.6897, 0.2755]], "relaxed_in": "r²SCAN", "starting_structure": "a calculated one from the Alexandria database"}, "values": {"mean_charges_e": {"Ca": 1.6, "In": 1.94, "Sn": 2.53, "O": -1.33}, "mean_basin_volumes_Å3": {"Ca": 11.6, "In": 12.2, "Sn": 10.4, "O": 14.0}}, "ground_state": {"method": "r²SCAN", "program": "our DFT code", "energy_above_hull_meV_per_atom": 35, "magnetic_order": "none"}, "run_times": {"this_property": ["Our DFT code, r²SCAN single point with Bader charges (10 atoms, 7×7×7 k-mesh): 35 s on 4 vCPUs (AMD EPYC)."]}}